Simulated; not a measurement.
{"material": "amorphous Ta₂O₅ on monolayer MoS₂", "family": "amorphous insulators on monolayer channels", "design": {"channel": "MoS2", "host": "Ta", "guest": null, "share": 0.1, "nitrogen": 0}, "what": "band alignment of amorphous Ta₂O₅ and monolayer MoS₂, as the mean of 16 stacks", "method": "A stack is periodic, with one perfect trigonal prismatic sheet of 12 formula units between the two faces of a film of the insulator. The film was melted and quenched alone by the learned potential PET-MAD, with every mass set to 25 u, and four hydrogens on each face, which extra anions balance (two H₂O in an oxide). Restraints kept it within 21 Å, the anions apart, and each hydrogen on an anion near its face. That potential, with D3's dispersion, laid the sheet on the film and set the stack's height. Then r²SCAN+rVV10 relaxed its atoms for up to about eight steps at Γ, and r²SCAN at one other k-point lined up the sheet and the film's middle by the potentials at their atoms. The insulator's edges are medians over 6 cells of the glass alone, which PET-MAD quenched and r²SCAN relaxed. They are from PBE0 with 1/ε∞ of exact exchange, in one snapshot of PET-MAD's zero-point and 300 K vibrations. The sheet is cut from the 2H crystal, as r²SCAN+rVV10 relaxes that. Its edges are the free sheet's in HSE06, each moved as spin–orbit coupling moves r²SCAN's. The code is our DFT code, but for the crystal, the spin–orbit shifts and the glass's ε∞, which are VASP's. The optical permittivity is from r²SCAN in VASP.", "check_against_measurements": {"summary": "This method failed its check, against 20 barriers for holes by photoemission on MoS₂ and WS₂ of one or more layers. A change of insulator was 1.31 eV off (root mean square), where 0.5 was allowed and predicting no change gives 1.28. The values were 1.0 eV off, and the worst, one each of TiO₂ and ZnO, 2.5 eV. Three changes of channel on silica were 0.95 eV off, against 0.57. Six conduction edges by internal photoemission were from 0.4 eV too low to 1.4 eV too high. These figures are from before hydrogen was tethered to the anions in the melt. The channel's gap, which the barrier for electrons subtracts, is unchecked, as are the density, the permittivity and the bonds.", "properties": {}}, "caveats": ["The barriers rest on the dipoles of the film's faces, which the potential and the assumed amount of hydrogen set, and the standard errors leave that out. The potential feels no long-range field, and nothing keeps a film unpolarised. So a stack's barriers are for the film's middle, between faces whose own can differ by 2 eV. An insulator that is grown on a sheet may meet it quite differently, and its screening of the sheet's gap isn't included.", "A stack has a gap if r²SCAN gives it over 0.3 eV at its one k-point. The others are averaged in, and the mean is unsound if they are the majority.", "By our own rule, a cell is partly crystallised if its cations' strongest Bragg peak is over half a perfect crystal's. Glassy ones have 0.15 to 0.4 of it, and some lie between.", "The hybrid's gaps of these glasses can miss those of real films by about 2 eV either way. Silica's is 9.9 eV against a measured 8.9 (Afanas'ev and Stesmans, 2000).", "The quick quench leaves defects in some films, such as molecules of water, or silicon with under four anions."], "percent_of_stacks_with_a_gap": 100.0, "channel_gap_ev": 2.088, "values": {"electron_barrier_ev": 1.16, "hole_barrier_ev": 2.431, "insulator_gap_ev": 5.679, "density_g_cm3": 6.855, "optical_permittivity": 3.909}, "standard_errors_of_sampling": {"electron_barrier_ev": 0.112, "hole_barrier_ev": 0.118, "insulator_gap_ev": 0.109, "density_g_cm3": 0.17, "optical_permittivity": 0.118}, "standard_deviation_between_stacks_ev": 0.4, "with_the_glass_edges_from": {"r2scan": {"electron_barrier_ev": 0.439, "hole_barrier_ev": 1.485}, "hse06": {"electron_barrier_ev": 0.817, "hole_barrier_ev": 2.162}, "dielectric_dependent_pbe0_at_rest": {"electron_barrier_ev": 1.202, "hole_barrier_ev": 2.59}}, "partly_crystallised_but_counted_with_the_rest": {"stacks": "0 of 16", "cells_of_the_glass": "0 of 6"}, "estimate_for_four_sheets": {"how": "No such stack was calculated. Four free sheets' edges are placed by the potentials at their outermost sheet's atoms, in the monolayer's line-up. They are from a 6×6 k-mesh, which can widen the gap by about 0.1 eV.", "electron_barrier_ev": 1.168, "hole_barrier_ev": 2.971, "channel_gap_ev": 1.541}, "definitions": "The barrier for holes is the channel's valence edge less the insulator's, and that for electrons is the insulator's conduction edge less the channel's. By our own rule, the glass's valence edge passes over one filled level for every 20 anions, which in oxides usually puts it 0.2 to 0.7 eV under the highest, and with nitrogen can put it further. Its conduction edge passes over up to as many empty levels that are spread over fewer than ten atoms.", "run_times": ["r²SCAN and HSE06 on the channel in our DFT code, 2 runs (3 to 12 atoms): 8 to 30 s each on 16 vCPUs (AMD EPYC, Intel Xeon).", "melt, quench and vibrations of the glass with PET-MAD, 6 runs (98 atoms): 900 to 1,981 s each on 4 vCPUs (AMD EPYC, Intel Xeon).", "r²SCAN relaxation of the glass in our DFT code, 6 runs (98 atoms): 135 to 507 s each on 16 vCPUs (AMD EPYC, Intel Xeon).", "levels of the glass in our DFT code, once with HSE06 and twice with dielectric-dependent PBE0, 6 runs (98 atoms): 205 to 414 s each on 16 vCPUs (AMD EPYC).", "melt and quench of the film with PET-MAD, 16 runs (117 atoms): 723 to 2,313 s each on 4 vCPUs (AMD EPYC, Intel Xeon).", "relaxation of the sheet on the film with PET-MAD and D3, 16 runs (153 atoms): 274 to 653 s each on 4 vCPUs (AMD EPYC, Intel Xeon).", "r²SCAN+rVV10 relaxation of the stack in our DFT code, 16 runs (153 atoms): 65 to 194 s each on 16 vCPUs (AMD EPYC, Intel Xeon)."]}